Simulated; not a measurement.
{"subject": "Segregation of Sb in place of Si to the coincidence interface of Si-terminated CoSi2(111) with Ru(0001)", "series": ["Guests in place of Si at the coincidence interface of Si-terminated CoSi2(111) with Ru(0001), in which the guest changes", "Sb in place of Si at the interfaces of CoSi2 (fluorite), in which the other material or the faces that meet changes"], "method": "Plane-wave PAW r²SCAN, at a cutoff of 510 eV, with no spin–orbit coupling, zero-point energy or entropy. The periodic cell has 157 sites and one guest for every 0.86 nm² of the interface, 9.9 Å from its images. Its size is fixed, and its second interface, whose atoms are held, is 15.3 Å away across the CoSi2. The learned potential PET-MAD proposed forms at the interface from 48 starts. r²SCAN relaxed 6 of those forms, mostly the likeliest to be lowest. The perfect crystal, in a cell of 96 sites, was searched likewise. Throughout, the perfect crystal included, the guest replaces one Si atom. It may prefer another sort of site, which isn't compared here. A guest beside a vacancy wasn't tried, and a large one may lie lower there. Nor was it tried on the sites of the Ru or inside that, where it may lie lower. Relaxations ran to 0.015 eV/Å, looser than the program's default, on 4 k-points with a Gaussian smearing of 0.25 eV. Each energy is a single point on 27 k-points, at a smearing of 0.15 eV, with a search for lower electronic states, extrapolated to no smearing. In those the program solves a few k-points and interpolates to the rest, which isn't its default, and the search's trials take a coarser mesh. The other cells' meshes are about as dense. The other methods are such single points on r²SCAN's lowest structures, scaled to their own volume of CoSi2: PBEsol (390 eV, lengths × 0.9993) and RPBE (390 eV, lengths × 1.0144). Neighbours are an element's atoms up to 1.25 times as far as its nearest. A segregation energy is a form's energy less that of the guest's lowest form in the perfect crystal, so a negative one means that the interface binds it. Whether the guest would dissolve or precipitate isn't tested.", "known_errors": "In our tests on 6 cases at interfaces, twice the area moved the lowest segregation energy by 0.04 eV on average (8% of the mean size, and at most 0.11 eV), and the change in the work of separation by 0.07 eV on average (8% of the mean size, and at most 0.18 eV). Harder searches on other potentials found a form over 0.05 eV lower, in the bulk or at the interface, in none of 20 random cases, and on the faces in 4 of 20. None of those tests had a compound wire or SiO2. ", "lab_check": "Too few measurements could be compared to pass or fail our segregation energies at interfaces. Against the only one, a loosely measured enthalpy at Al's interface with Al₂O₃, r²SCAN bound the guest too weakly, by 57% of the measured size.", "clean_interface": {"method": "r²SCAN", "surface_cells_of_wire_and_partner": [7, 13], "angle_between_their_shortest_lattice_vectors_deg": 5.2, "wire_strain_percent": 0, "partner_principal_strains_percent": [2.0, 2.0], "wire_thickness_A": 15.3, "partner_thickness_A": 8.5, "wire_atoms_in_a_full_layer": 21, "wire_atoms_added_at_the_interface": 0, "wires_outer_layers": [{"atoms": 21, "spacing_from_the_partners_first_layer_A": 2.6}], "pairs_across_the_interface": {"Co-Ru": {"shortest_A": 2.7, "within_3.26_A": {"pairs_per_nm2": 17.5, "mean_A": 2.77}}, "Si-Ru": {"shortest_A": 2.28, "within_3.08_A": {"pairs_per_nm2": 29.2, "mean_A": 2.61}}}, "a_layer_of_the_wire": "It has 3 planes, over which its values are means. The outermost plane is 1.89 Å from the partner's first layer.", "work_of_separation_J_m2": 3.85, "work_of_parting_one_layer_within_the_wire_J_m2": 3.13, "found_by": "learned potentials' searches over translations and the number of the wire's formula units, with the lowest forms relaxed in r²SCAN. The orientation and termination were chosen, and the interface was kept sharp."}, "in_the_perfect_crystal": [{"form": "in place of Si", "r²SCAN": {"site_without_the_guest": {"neighbours": "4 Co at a mean 2.30 Å and 6 Si at a mean 2.66 Å", "Voronoi_volume_A3": 13.5}, "guest_to_neighbours_A": {"Co": [2.4, 2.4, 2.4, 2.4], "Si": [2.75, 2.75, 2.75, 2.75, 2.75, 2.75]}, "guest_Voronoi_volume_A3": 15.0, "largest_move_of_the_host_A": 0.1, "guest_Bader_charge_e": 0.32}}], "at_the_interface": [{"form": "in place of Si, 2.4 Å from the plane (the roomiest site)", "such_places_per_nm2": 3.5, "r²SCAN": {"site_without_the_guest": {"neighbours": "4 Co at a mean 2.34 Å and 6 Si at a mean 2.66 Å", "Voronoi_volume_A3": 13.6}, "guest_to_neighbours_A": {"Co": [2.43, 2.44, 2.46, 2.48], "Si": [2.71, 2.76, 2.79, 2.81, 2.85, 2.88]}, "guest_Voronoi_volume_A3": 15.7, "largest_move_of_the_host_A": 0.24, "guest_Bader_charge_e": 0.3, "segregation_energy_eV": -0.31}}, {"form": "in place of Si, 0.9 Å from the plane", "such_places_per_nm2": 1.17, "r²SCAN": {"site_without_the_guest": {"neighbours": "3 Co at a mean 2.29 Å, 3 Ru at a mean 2.46 Å and 3 Si at a mean 2.72 Å", "Voronoi_volume_A3": 13.1}, "guest_to_neighbours_A": {"Co": [2.41, 2.41, 2.41], "Ru": [2.57, 2.57, 2.57], "Si": [2.8, 2.8, 2.8]}, "guest_Voronoi_volume_A3": 14.8, "largest_move_of_the_host_A": 0.13, "guest_Bader_charge_e": 0.42, "segregation_energy_eV": -0.07}}, {"form": "in place of Si, 2.4 Å from the plane", "such_places_per_nm2": 1.17, "r²SCAN": {"site_without_the_guest": {"neighbours": "4 Co at a mean 2.30 Å, 6 Si at a mean 2.69 Å and 1 Ru at a mean 2.79 Å", "Voronoi_volume_A3": 13.0}, "guest_to_neighbours_A": {"Co": [2.39, 2.41, 2.41, 2.41], "Si": [2.75, 2.75, 2.75, 2.9, 2.9, 2.9], "Ru": [3.03]}, "guest_Voronoi_volume_A3": 15.0, "largest_move_of_the_host_A": 0.24, "guest_Bader_charge_e": 0.27, "segregation_energy_eV": 0.12}}, {"form": "in place of Si, 1.0 Å from the plane", "such_places_per_nm2": 3.5, "r²SCAN": {"site_without_the_guest": {"neighbours": "3 Co at a mean 2.28 Å, 3 Ru at a mean 2.62 Å and 3 Si at a mean 2.63 Å", "Voronoi_volume_A3": 13.1}, "guest_to_neighbours_A": {"Co": [2.34, 2.37, 2.51], "Ru": [2.42, 2.81, 2.88], "Si": [2.67, 2.77, 2.82]}, "guest_Voronoi_volume_A3": 14.9, "largest_move_of_the_host_A": 0.16, "guest_Bader_charge_e": 0.33, "segregation_energy_eV": 0.22}}, {"form": "in place of Si, 2.5 Å from the plane", "such_places_per_nm2": 3.5, "r²SCAN": {"site_without_the_guest": {"neighbours": "4 Co at a mean 2.32 Å and 6 Si at a mean 2.60 Å", "Voronoi_volume_A3": 13.0}, "guest_to_neighbours_A": {"Co": [2.36, 2.38, 2.39, 2.53], "Si": [2.62, 2.63, 2.65, 2.75, 2.77, 2.82]}, "guest_Voronoi_volume_A3": 14.6, "largest_move_of_the_host_A": 0.16, "guest_Bader_charge_e": 0.32, "segregation_energy_eV": 0.43}}, {"form": "in place of Si, 0.9 Å from the plane (the tightest site)", "such_places_per_nm2": 3.5, "r²SCAN": {"site_without_the_guest": {"neighbours": "3 Co at a mean 2.27 Å, 3 Ru at a mean 2.51 Å and 3 Si at a mean 2.64 Å", "Voronoi_volume_A3": 12.4}, "guest_to_neighbours_A": {"Co": [2.34, 2.42, 2.44], "Ru": [2.5, 2.56, 2.89, 2.9], "Si": [2.66, 2.74, 2.91]}, "guest_Voronoi_volume_A3": 14.2, "largest_move_of_the_host_A": 0.19, "guest_Bader_charge_e": 0.31, "segregation_energy_eV": 0.48}}], "lowest_form": {"segregation_energy_eV": {"r²SCAN": -0.31, "PBEsol": -0.39, "RPBE": -0.4}, "agreement": "The methods agree on the sign. In r²SCAN, PBEsol and RPBE the interface binds the guest. They span 0.09 eV, or 23% of the largest."}, "cohesion": {"method": "The cell is parted between its two materials by 13 Å of vacuum, with a dipole correction, and relaxed. The change in the work of separation is the guest's energy on the faces less that in its lowest form at the interface (Rice and Wang's measure), so a positive one strengthens it and a negative one embrittles it. This is ideal brittle parting, with no plasticity, and it matters only as far as the guest gathers there. r²SCAN relaxed 2 of the potential's forms on the faces. The two materials stay joined at the cell's second interface.", "lab_check": "This sort missed its lab check, of the sign of a guest's effect on adhesion. With the guest in the lowest form that counted on either face, r²SCAN (in some cases r²SCAN+rVV10) had the right sign in 12 of 13 cases where it lowers a measured adhesion, and in 6 of 11 where it raises one (3 of 11 before we found values on oxides' faces unsound, and stopped counting them). With the guest kept on the wire's face those were 9 of 13 and 9 of 11. Most of the measurements are loose, and a bare face can be far more reactive than a real one.", "with_the_guest_on_the_face_of_the_wire": {"form": "in place of Si, 0.6 Å beyond the outermost plane of the face of CoSi2", "r²SCAN": {"site_without_the_guest": {"neighbours": "3 Co at a mean 2.27 Å and 3 Si at a mean 2.59 Å"}, "guest_off_that_site_A": 0.57, "guest_to_neighbours_A": {"Co": [2.5, 2.5, 2.5], "Si": [2.94, 2.95, 2.95]}, "largest_move_of_the_host_A": 0.04, "guest_Bader_charge_e": 0.25, "change_in_work_function_eV": -0.21, "segregation_energy_eV": -2.38}, "change_in_work_of_separation_eV_per_guest": {"r²SCAN": -2.07, "PBEsol": -1.85, "RPBE": -1.81}, "at_this_coverage": {"r²SCAN": {"J_m2": -0.39, "percent_of_the_clean_work": -10.1}}, "agreement": "The methods agree on the sign. In r²SCAN, PBEsol and RPBE it lowers the work of this parting, which may not be the easiest. They span 0.26 eV, or 13% of the largest."}, "with_the_guest_on_the_face_of_the_other_material": "No form there counted, so there's no value, though that parting may be the easier one.", "notes_on_the_results": {"doubts": ["The clean CoSi2 parts more easily within itself, so this isn't where the joint would break, and its own atoms may also gain by staying on the other face."]}}, "structure": {"about": "The lowest form at the interface, relaxed in r²SCAN, in Å, from the guest outwards. The interface is normal to z.", "cell": [[9.396, 3.255, 0.0], [-7.517, 6.51, 0.0], [5.638, -1.085, 23.791]], "atoms": "Sb 0.00 0.00 0.00; Co 0.02 -0.07 -2.43; Co -2.04 -1.24 0.51; Co 1.84 -1.32 0.97; Co -0.02 2.19 1.17; Si -0.02 2.14 -1.67; Si -0.30 -2.32 1.48; Si 1.90 -1.23 -1.63; Si -2.24 0.74 1.52; Si 2.25 0.87 1.52; Si -1.93 -1.21 -1.76; Ru 0.36 -1.10 3.38; Si 1.81 3.13 -0.04; Si -1.86 3.14 -0.04; Si 3.72 -0.17 -0.22; Si -3.83 -0.05 -0.23; Si -1.83 -3.37 -0.22; Si 1.86 -3.36 -0.07; Si -1.88 0.98 -3.21; Si 1.87 1.01 -3.22; Ru -1.22 1.17 3.49; Si 0.02 -2.26 -3.18; Ru 1.33 1.45 3.50; Ru -2.42 -1.34 3.20; Co 3.78 2.01 0.48; Co -1.90 3.11 -2.35; Co 1.83 3.17 -2.35; Co 3.71 -0.13 -2.46; Co -3.81 2.18 0.92; Co -3.77 -0.05 -2.46; Co 1.86 -3.37 -2.34; Ru 2.97 -0.87 3.34; Co 0.09 -4.48 0.92; Co -1.84 -3.39 -2.46; Si -3.77 2.09 -1.53; Si 3.74 2.06 -1.74; Si 3.92 -2.09 1.43; Si -0.01 -0.11 -4.72; Ru 1.86 -3.38 2.80; Ru -0.19 3.53 3.48; Ru -0.88 -3.71 3.34; Si -0.03 4.22 -3.21; Ru -4.06 0.92 3.33; Si 3.75 -2.31 -3.17; Si -3.77 -2.28 -3.20; Ru 4.10 1.67 3.21; Ru 0.15 0.39 5.49; Ru 2.52 3.94 3.37; Si -5.56 0.78 1.40; Co 5.66 -1.11 0.48; Ru -1.03 -2.05 5.37; Si 5.59 0.96 1.43; Co 1.86 0.98 -5.50; Co -1.89 0.99 -5.50; Co 0.00 -2.29 -5.47; Si 1.86 3.15 -4.69; Si -1.90 3.14 -4.69; Ru 1.74 -1.85 5.42; Si 5.63 -1.19 -1.74; Ru -2.65 0.15 5.40; Si 3.73 -0.11 -4.75; Si -3.77 -0.10 -4.74; Si -1.89 -3.37 -4.74; Ru 2.93 0.71 5.40; Ru -1.53 2.72 5.49; Ru 1.31 3.02 5.49; Ru 4.58 -3.22 3.37; Si -5.68 1.00 -3.17; Si -1.89 -1.19 -6.20; Si -0.01 2.06 -6.28; Ru 5.76 -0.72 3.19; Si 1.86 -1.20 -6.26; Ru 0.59 -4.25 5.41; Co -0.02 4.21 -5.49; Co 3.73 -2.29 -5.46; Co -3.77 -2.28 -5.47; Ru 4.46 -1.55 5.38; Ru 3.25 -4.04 5.42; Si -3.78 2.07 -6.26; Ru -5.37 -0.04 5.38; Ru 0.30 -1.18 7.51; Ru -1.36 1.08 7.42; Ru 1.48 1.38 7.42; Ru 5.62 0.96 5.33; Si 7.44 -2.01 1.41; Co -5.66 0.99 -5.46; Si -7.50 2.04 -1.53; Si -5.65 3.14 -4.67; Ru -2.51 -1.42 7.49; Si 1.83 0.94 -7.79; Si -1.90 1.01 -7.78; Si 0.00 -2.31 -7.75; Ru 3.02 -0.87 7.53; Ru -0.89 -3.62 7.53; Si 5.62 -1.20 -6.20; Si -5.65 -1.18 -6.20; Ru 1.86 -3.38 7.58; Ru -4.07 0.87 7.53; Ru 4.23 1.62 7.49; Co -1.86 -1.18 -8.48; Co -0.02 2.05 -8.60; Si 0.02 4.20 -7.78; Co 1.83 -1.24 -8.59; Ru 2.61 3.94 7.51; Si -3.78 -2.29 -7.75; Ru 7.16 -1.24 5.40; Ru 4.54 -3.13 7.51; Si 0.00 -0.11 -9.39; Ru 0.14 0.56 9.42; Ru 5.74 -0.57 7.50; Si -3.81 4.22 -7.75; Co -3.79 2.10 -8.59; Si -5.64 0.99 -7.75; Ru -1.04 -1.98 9.57; Ru -2.55 0.15 9.53; Ru -1.39 2.65 9.42; Si 3.74 -0.12 -9.19; Si -3.78 -0.12 -9.19; Ru 1.19 2.93 9.42; Si -1.90 -3.37 -9.19; Ru 1.71 -1.72 9.69; Ru 2.89 0.80 9.53; Si -7.53 2.05 -6.26; Si -1.90 3.11 -9.38; Co 5.62 -1.25 -8.48; Co -5.70 -1.18 -8.48; Ru 0.50 -4.34 9.69; Ru 4.52 -1.57 9.57; Ru 7.32 -2.82 7.42; Ru 3.98 3.18 9.57; Si -1.88 -1.16 -10.72; Ru 3.37 -4.08 9.69; Si -0.02 2.05 -10.85; Si 1.86 -1.24 -10.86; Si -5.66 3.14 -9.43; Si 0.02 -0.34 11.51; Co -7.49 2.04 -8.59; Ru 5.62 0.96 10.15; Si -3.80 2.06 -10.86; Co 0.05 -0.05 -11.82; Ru 7.12 -1.32 9.53; Co -0.02 2.05 11.81; Co 3.80 -0.12 -11.42; Co -3.81 -0.18 -11.42; Si 3.62 -0.31 11.48; Co -1.93 -3.32 -11.42; Si -7.56 -0.11 -9.39; Si -1.87 5.26 -10.72; Si -3.88 0.07 11.48; Si 1.86 -3.38 11.49; Si 2.03 3.28 11.51; Si -5.71 -1.21 -10.72; Co -1.88 3.03 -11.82; Si 5.40 -3.30 11.51; Si -7.51 2.06 -10.86; Si 7.71 -0.13 11.48; Co -7.64 -0.09 -11.82"}, "run_times": ["relaxations with the learned potential PET-MAD, which propose the guest's sites, 3 runs (96 to 157 atoms): 59 to 292 s each on 16 vCPUs (AMD EPYC, Intel Xeon).", "r²SCAN relaxation, 10 runs (96 to 157 atoms): 70 to 520 s each on 8 vCPUs (AMD EPYC, Intel Xeon).", "r²SCAN single point, with a search for lower electronic states, in the DFT code, 2 runs (96 atoms): 396 to 477 s each on 8 vCPUs (AMD EPYC).", "PBEsol stresses of the perfect crystal, for its lattice, in the DFT code (3 atoms): 6 s on 16 vCPUs (AMD EPYC).", "PBEsol single point, with a search for lower electronic states, in the DFT code, 2 runs (96 atoms): 176 to 324 s each on 8 vCPUs (AMD EPYC, Intel Xeon).", "RPBE stresses of the perfect crystal, for its lattice, in the DFT code (3 atoms): 6 s on 16 vCPUs (AMD EPYC).", "RPBE single point, with a search for lower electronic states, in the DFT code, 2 runs (96 atoms): 163 to 183 s each on 8 vCPUs (AMD EPYC).", "r²SCAN single point, with a search for lower electronic states, in the DFT code, 8 runs (157 atoms): 826 to 1,864 s each on 16 vCPUs (AMD EPYC, Intel Xeon).", "PBEsol single point, with a search for lower electronic states, in the DFT code, 3 runs (157 atoms): 29 to 33 s each on one H100.", "PBEsol single point, with a search for lower electronic states, in the DFT code (157 atoms): 26 s on one H200.", "RPBE single point, with a search for lower electronic states, in the DFT code, 3 runs (157 atoms): 30 to 32 s each on one H100.", "RPBE single point, with a search for lower electronic states, in the DFT code (157 atoms): 28 s on one H200.", "r²SCAN relaxation (157 atoms): 15 s on one H200.", "r²SCAN relaxation, 3 runs (157 atoms): 13 to 21 s each on one H100.", "r²SCAN single point, with a search for lower electronic states, in the DFT code, 2 runs (157 atoms): 77 to 86 s each on one H100.", "PBEsol single point, with a search for lower electronic states, in the DFT code (157 atoms): 888 s on 16 vCPUs (Intel Xeon).", "RPBE single point, with a search for lower electronic states, in the DFT code (157 atoms): 1,054 s on 16 vCPUs (Intel Xeon)."]}